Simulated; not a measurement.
{"formula": "NiTiO3", "space_group": "R-3", "property": "pair of antisites", "of": {"defect": "Ni and Ti on each other's sites", "charge": 0}, "method": {"name": "r²SCAN+U (U = 2.4 eV on Ni and 1.4 eV on Ti) supercell, relaxed in a fixed cell", "program": "dft", "known_error": "It wasn't checked against measurement; in seven tests a larger cell changed it by up to 0.34 eV, and may change it by more where the two atoms aren't neighbours or leave their sites."}, "notes": ["Two nearby atoms of unlike elements, from among Ni and Ti, were exchanged in an antiferromagnetic supercell of 80 atoms that repeats every 10.1 Å, and all atoms were relaxed in the fixed cell.", "Only the neutral defect was calculated, though in a crystal with a gap a charged one may cost less.", "The remaining notes are on the crystal's structure and ground state.", "In our tests on oxides of divalent Mn or Ni, the gap in r²SCAN with a U was mostly too narrow, by up to 1.8 eV.", "r²SCAN+U can choose the wrong magnetic order, or give one to a crystal that really has none."], "caution": "Some of these results are doubtful; see the notes after them.", "values": {"energy_to_exchange_two_nearby_atoms_eV": 1.21}, "structure": {"cell": {"a": 5.042, "c": 13.798}, "sites": [["Ni", "6c", 0, 0, 0.1496], ["Ti", "6c", 0, 0, 0.356], ["O", "18f", 0.0157, 0.7015, 0.2533]], "relaxed_in": "r²SCAN+U (U = 2.4 eV on Ni and 1.4 eV on Ti)", "starting_structure": "a measured one from the Crystallography Open Database"}, "ground_state": {"method": "r²SCAN+U", "program": "dft", "energy_above_hull_meV_per_atom": 0, "magnetic_order": "antiferromagnetic"}, "notes_on_the_results": {"notes": ["The pair is Ni–Ti (2.85 Å), whose exchange takes 1.21 eV.", "The mean distance to the atoms that were nearest to each site goes from 2.08 to 1.98 Å with Ti on Ni's site (6 O) and from 1.87 to 1.98 Å with Ni on Ti's site (3 O).", "The exchanged atoms' moments: Ni +1.6 μB, against +1.7 on its own site. Each is counted in a sphere whose size follows the atom's shortest bond, so part of a change can come from that. The crystal's gap in r²SCAN+U is 3.27 eV, and the swap leaves 5.0 electrons in it, about 0.4 eV above the valence band, and 6.0 empty states in it, about 2.9 eV above the valence band.", "With a U, electrons can settle in several states. Those beside the swap weren't fully searched, and no start moved an electron between atoms, so a lower state may have been missed.", "A learned potential (PET-OMat) gave DFT its first guess, and found no other low minimum by pushing the atoms around this pair, leaving aside any in which it goes back."]}, "run_times": {"this_property": ["The learned potential PET-OMat, relaxations of a supercell with an antisite pair (80 atoms, 1 defect position): 26 s on 16 vCPUs (Intel Xeon).", "r²SCAN+U relaxation in a fixed cell, 2 runs (80 atoms, 2×2×2 k-mesh, spin-polarised): 48 s (6 steps) and 81 s (5 steps) on 16 vCPUs (AMD EPYC).", "r²SCAN+U single point, 5 runs (spin-polarised): from 7 s (20 atoms, 100 k-points) to 65 s (80 atoms, 25 k-points) on 16 vCPUs (AMD EPYC), summing to 2.7 min.", "r²SCAN+U single point (20 atoms, 32 k-points, spin-polarised): 13 s on 4 vCPUs (AMD EPYC).", "Together these used 86 vCPU-minutes.", "Its runs, timed or not, include those on the perfect crystal."]}}